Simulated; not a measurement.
{"series": "Loss of Cl from WCl3Z3 as a radical, in the gas", "what_changes": "the ligand Z, which stays", "about": "These values are gathered from the members' own records, and the series may have further members that aren't given here. A pair of members is compared in the methods that have both. The methods disagree on it if two put it in opposite orders, each by more than any stated margin, and it's otherwise too close to tell if one is within that margin. Signs are counted likewise. A percentage is null where the mean size is within the margin. Agreement between methods doesn't show that they're right.", "quantities": [{"quantity": "the reaction's enthalpy at 298 K, in kJ/mol", "methods_and_checks": ["Single points, in Gaussian bases, on PBE0-D3(BJ) structures, with shared vibrational and spin–orbit terms. CCSD(T) is in a triple-zeta basis, with MP2's correction to quadruple zeta. A member may never have been made. The check that follows covers only the members that are marked as within it. On 30 measured transition metals' bond enthalpies (nearly all to F, Cl or methyl, and none of them to Zr or Hf), ωB97M-V is off by a mean of 18 kJ/mol (4.8%), and passes the marks that were set beforehand."], "members": [{"member": "WF3Cl3 (Z = F)", "note": "It's within the check.", "ωB97M-V": 239.7, "PBE0-D3(BJ)": 261.9, "r²SCAN-D4": 294.8, "ωB97M(2)": 257.8, "CCSD(T)": 249.3}, {"member": "WCl3(NH2)3 (Z = NH2, amido)", "note": "It's within the check.", "ωB97M-V": 210.1, "PBE0-D3(BJ)": 230.9, "r²SCAN-D4": 254.2, "ωB97M(2)": 235.3, "CCSD(T)": 231.7}, {"member": "WCl3(NMe2)3 (Z = NMe2, dimethylamido)", "note": "It's within the check. Without the double hybrid the functionals' values of the reaction energy still span 48 kJ/mol, and no CCSD(T) decides between them.", "ωB97M-V": 256.4, "PBE0-D3(BJ)": 270.7, "r²SCAN-D4": 304.5, "ωB97M(2)": 290.2}, {"member": "WCl3(OH)3 (Z = OH, hydroxo)", "note": "It's within the check.", "ωB97M-V": 223.5, "PBE0-D3(BJ)": 243.5, "r²SCAN-D4": 271.0, "ωB97M(2)": 242.3, "CCSD(T)": 235.0}, {"member": "WCl3(OiPr)3 (Z = OiPr, isopropoxo)", "note": "It's within the check. Without the double hybrid the functionals' values of the reaction energy still span 46 kJ/mol, and no CCSD(T) decides between them.", "ωB97M-V": 279.5, "PBE0-D3(BJ)": 298.0, "r²SCAN-D4": 325.7, "ωB97M(2)": 305.5}], "agreement": {"margin": 4.0, "all methods": {"on_each_member's_sign": {"agree": 5, "disagree": 0}, "on_each_pair's_order": {"agree": 9, "disagree": 0, "too_close_to_tell": 1}}, "PBE0-D3(BJ) against ωB97M-V": {"on_each_member's_sign": {"agree": 5, "disagree": 0}, "on_each_pair's_order": {"agree": 10, "disagree": 0}, "mean_difference": 19.2, "mean_absolute_difference_as_percent_of_the_mean_size": 7.9, "mean_absolute_difference_in_changes_between_members_as_percent_of_their_mean_size": 10.5}, "r²SCAN-D4 against ωB97M-V": {"on_each_member's_sign": {"agree": 5, "disagree": 0}, "on_each_pair's_order": {"agree": 10, "disagree": 0}, "mean_difference": 48.2, "mean_absolute_difference_as_percent_of_the_mean_size": 19.9, "mean_absolute_difference_in_changes_between_members_as_percent_of_their_mean_size": 13.9}, "ωB97M(2) against ωB97M-V": {"on_each_member's_sign": {"agree": 5, "disagree": 0}, "on_each_pair's_order": {"agree": 10, "disagree": 0}, "mean_difference": 24.4, "mean_absolute_difference_as_percent_of_the_mean_size": 10.1, "mean_absolute_difference_in_changes_between_members_as_percent_of_their_mean_size": 22.5}, "CCSD(T) against ωB97M-V": {"on_each_member's_sign": {"agree": 3, "disagree": 0}, "on_each_pair's_order": {"agree": 2, "disagree": 0, "too_close_to_tell": 1}, "mean_difference": 14.2, "mean_absolute_difference_as_percent_of_the_mean_size": 6.3, "mean_absolute_difference_in_changes_between_members_as_percent_of_their_mean_size": 40.5}}}, {"quantity": "the length of the bond that breaks, in Å", "methods_and_checks": ["Relaxed in PBE0-D3(BJ), in the DFT code. On 33 measured gas-phase bond lengths, PBE0-D3(BJ) is off by a mean of 0.009 Å (0.5%), and passes the marks that were set beforehand."], "members": [{"member": "WF3Cl3 (Z = F)", "PBE0-D3(BJ)": 2.273}, {"member": "WCl3(NH2)3 (Z = NH2, amido)", "PBE0-D3(BJ)": 2.35}, {"member": "WCl3(NMe2)3 (Z = NMe2, dimethylamido)", "PBE0-D3(BJ)": 2.39}, {"member": "WCl3(OH)3 (Z = OH, hydroxo)", "PBE0-D3(BJ)": 2.388}, {"member": "WCl3(OiPr)3 (Z = OiPr, isopropoxo)", "PBE0-D3(BJ)": 2.39}]}]}